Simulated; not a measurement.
{"series": "HCl splitting across the bonds of hydrogenated amorphous silicon carbonitride (SiCN:H) with 21% H", "what_changes": "the bond", "about": "These values are gathered from the members' own records, and the series may have further members that aren't given here. A pair of members is compared in the methods that have both. The methods disagree on it if two put it in opposite orders, each by more than any stated margin, and it's otherwise too close to tell if one is within that margin. Signs are counted likewise. A percentage is null where the mean size is within the margin. Agreement between methods doesn't show that they're right.", "quantities": [{"quantity": "the lowest top over the free gas, in eV", "methods_and_checks": ["Plane-wave PAW DFT in VASP 6.6.1, at Γ, in periodic amorphous cells with no surface, which a learned potential quenched or annealed and DFT relaxed. The learned potential PET-MAD searched the bonds, and r²SCAN+rVV10 repeated a few. The other methods are single points at its structures. A molecule H–Y splits across a bond M–X, to give M–Y and X–H. It reacts, with no second one to help it, and energies have no zero-point term. A top is a path's highest saddle, and its barrier counts from the lowest minimum found before it, inside the film. A lowest value is among the few bonds that DFT repeated, and a typical one is a mean over about three near the potential's median. Energies over the free gas include the strain of making room in a cell of fixed volume, which a surface would spare, and which can outweigh the bonds' own energies in a dense film or for a large molecule. At a metal, Y usually ends among several cations, of which M is only one and needn't be the nearest, so a film's different bonds can give much the same products. In a silicate X may have no second Si, so that the reaction there cuts no bridge between two Si. These reactions missed our thin check against measurements: the lowest energies of reaction were about 1.1 eV (530%) too low, the measured ones lay between our lowest and typical ones, and one of three orders was wrong. In small molecules all four functionals put such tops about 0.2 eV (15%) under CCSD(T)'s, so their agreement doesn't bound the error. A typical value is also unsure by about 0.2 eV (11 to 27%), from the choice of bonds. In films with a metal, a harder search moved values by up to 0.4 eV (about half their size), and a large molecule's typical ones by far more."], "members": [{"member": "Si–C", "note": "Of the 3 bonds studied, the molecule splits at another bond first at 1.", "r²SCAN+rVV10": 0.44, "r²SCAN": 0.75, "rev-vdW-DF2": 0.47, "PBE0-D3(BJ)": 0.49}, {"member": "Si–H", "note": "None is given, as at a bond that DFT didn't try or didn't finish the potential puts the path 0.4 eV or more under DFT's lowest."}, {"member": "Si–N", "note": "Of the 4 bonds studied, the molecule splits at another bond first at 1. M and X stay bonded.", "r²SCAN+rVV10": -0.42, "r²SCAN": -0.11, "rev-vdW-DF2": -0.39, "PBE0-D3(BJ)": -0.42}], "agreement": {"margin": 0.1, "all methods": {"on_each_member's_sign": {"agree": 2, "disagree": 0}, "on_each_pair's_order": {"agree": 1, "disagree": 0}}, "r²SCAN against r²SCAN+rVV10": {"on_each_member's_sign": {"agree": 2, "disagree": 0}, "on_each_pair's_order": {"agree": 1, "disagree": 0}, "mean_difference": 0.31, "mean_absolute_difference_as_percent_of_the_mean_size": 72.1, "mean_absolute_difference_in_changes_between_members_as_percent_of_their_mean_size": 0.0}, "rev-vdW-DF2 against r²SCAN+rVV10": {"on_each_member's_sign": {"agree": 2, "disagree": 0}, "on_each_pair's_order": {"agree": 1, "disagree": 0}, "mean_difference": 0.03, "mean_absolute_difference_as_percent_of_the_mean_size": 7.0, "mean_absolute_difference_in_changes_between_members_as_percent_of_their_mean_size": 0.0}, "PBE0-D3(BJ) against r²SCAN+rVV10": {"on_each_member's_sign": {"agree": 2, "disagree": 0}, "on_each_pair's_order": {"agree": 1, "disagree": 0}, "mean_difference": 0.025, "mean_absolute_difference_as_percent_of_the_mean_size": 5.8, "mean_absolute_difference_in_changes_between_members_as_percent_of_their_mean_size": 5.8}}}, {"quantity": "the barrier at the bond with the lowest top, in eV", "methods_and_checks": ["Plane-wave PAW DFT in VASP 6.6.1, at Γ, in periodic amorphous cells with no surface, which a learned potential quenched or annealed and DFT relaxed. The learned potential PET-MAD searched the bonds, and r²SCAN+rVV10 repeated a few. The other methods are single points at its structures. A molecule H–Y splits across a bond M–X, to give M–Y and X–H. It reacts, with no second one to help it, and energies have no zero-point term. A top is a path's highest saddle, and its barrier counts from the lowest minimum found before it, inside the film. A lowest value is among the few bonds that DFT repeated, and a typical one is a mean over about three near the potential's median. Energies over the free gas include the strain of making room in a cell of fixed volume, which a surface would spare, and which can outweigh the bonds' own energies in a dense film or for a large molecule. At a metal, Y usually ends among several cations, of which M is only one and needn't be the nearest, so a film's different bonds can give much the same products. In a silicate X may have no second Si, so that the reaction there cuts no bridge between two Si. These reactions missed our thin check against measurements: the lowest energies of reaction were about 1.1 eV (530%) too low, the measured ones lay between our lowest and typical ones, and one of three orders was wrong. In small molecules all four functionals put such tops about 0.2 eV (15%) under CCSD(T)'s, so their agreement doesn't bound the error. A typical value is also unsure by about 0.2 eV (11 to 27%), from the choice of bonds. In films with a metal, a harder search moved values by up to 0.4 eV (about half their size), and a large molecule's typical ones by far more."], "members": [{"member": "Si–C", "note": "Of the 3 bonds studied, the molecule splits at another bond first at 1.", "r²SCAN+rVV10": 1.01, "r²SCAN": 1.02, "rev-vdW-DF2": 1.04, "PBE0-D3(BJ)": 1.07}, {"member": "Si–H", "note": "None is given, as at a bond that DFT didn't try or didn't finish the potential puts the path 0.4 eV or more under DFT's lowest."}, {"member": "Si–N", "note": "Of the 4 bonds studied, the molecule splits at another bond first at 1. M and X stay bonded.", "r²SCAN+rVV10": 0.17, "r²SCAN": 0.19, "rev-vdW-DF2": 0.2, "PBE0-D3(BJ)": 0.18}], "agreement": {"margin": 0.1, "all methods": {"on_each_member's_sign": {"agree": 2, "disagree": 0}, "on_each_pair's_order": {"agree": 1, "disagree": 0}}, "r²SCAN against r²SCAN+rVV10": {"on_each_member's_sign": {"agree": 2, "disagree": 0}, "on_each_pair's_order": {"agree": 1, "disagree": 0}, "mean_difference": 0.015, "mean_absolute_difference_as_percent_of_the_mean_size": 2.5, "mean_absolute_difference_in_changes_between_members_as_percent_of_their_mean_size": 1.2}, "rev-vdW-DF2 against r²SCAN+rVV10": {"on_each_member's_sign": {"agree": 2, "disagree": 0}, "on_each_pair's_order": {"agree": 1, "disagree": 0}, "mean_difference": 0.03, "mean_absolute_difference_as_percent_of_the_mean_size": 5.1, "mean_absolute_difference_in_changes_between_members_as_percent_of_their_mean_size": 0.0}, "PBE0-D3(BJ) against r²SCAN+rVV10": {"on_each_member's_sign": {"agree": 2, "disagree": 0}, "on_each_pair's_order": {"agree": 1, "disagree": 0}, "mean_difference": 0.035, "mean_absolute_difference_as_percent_of_the_mean_size": 5.9, "mean_absolute_difference_in_changes_between_members_as_percent_of_their_mean_size": 6.0}}}, {"quantity": "the lowest energy of reaction, in eV", "methods_and_checks": ["Plane-wave PAW DFT in VASP 6.6.1, at Γ, in periodic amorphous cells with no surface, which a learned potential quenched or annealed and DFT relaxed. The learned potential PET-MAD searched the bonds, and r²SCAN+rVV10 repeated a few. The other methods are single points at its structures. A molecule H–Y splits across a bond M–X, to give M–Y and X–H. It reacts, with no second one to help it, and energies have no zero-point term. A top is a path's highest saddle, and its barrier counts from the lowest minimum found before it, inside the film. A lowest value is among the few bonds that DFT repeated, and a typical one is a mean over about three near the potential's median. Energies over the free gas include the strain of making room in a cell of fixed volume, which a surface would spare, and which can outweigh the bonds' own energies in a dense film or for a large molecule. At a metal, Y usually ends among several cations, of which M is only one and needn't be the nearest, so a film's different bonds can give much the same products. In a silicate X may have no second Si, so that the reaction there cuts no bridge between two Si. These reactions missed our thin check against measurements: the lowest energies of reaction were about 1.1 eV (530%) too low, the measured ones lay between our lowest and typical ones, and one of three orders was wrong. In small molecules all four functionals put such tops about 0.2 eV (15%) under CCSD(T)'s, so their agreement doesn't bound the error. A typical value is also unsure by about 0.2 eV (11 to 27%), from the choice of bonds. In films with a metal, a harder search moved values by up to 0.4 eV (about half their size), and a large molecule's typical ones by far more."], "members": [{"member": "Si–C", "note": "DFT gave no such value at any bond that was chosen for it, so it may be too high.", "r²SCAN+rVV10": -1.29, "r²SCAN": -1.02, "rev-vdW-DF2": -1.01, "PBE0-D3(BJ)": -1.5}, {"member": "Si–H", "r²SCAN+rVV10": -1.2, "r²SCAN": -1.0, "rev-vdW-DF2": -1.15, "PBE0-D3(BJ)": -1.18}, {"member": "Si–N", "r²SCAN+rVV10": -1.5, "r²SCAN": -1.18, "rev-vdW-DF2": -1.35, "PBE0-D3(BJ)": -1.61}], "agreement": {"margin": 0.1, "all methods": {"on_each_member's_sign": {"agree": 3, "disagree": 0}, "on_each_pair's_order": {"agree": 2, "disagree": 1}}, "r²SCAN against r²SCAN+rVV10": {"on_each_member's_sign": {"agree": 3, "disagree": 0}, "on_each_pair's_order": {"agree": 2, "disagree": 0, "too_close_to_tell": 1}, "mean_difference": 0.263, "mean_absolute_difference_as_percent_of_the_mean_size": 19.8, "mean_absolute_difference_in_changes_between_members_as_percent_of_their_mean_size": 40.0}, "rev-vdW-DF2 against r²SCAN+rVV10": {"on_each_member's_sign": {"agree": 3, "disagree": 0}, "on_each_pair's_order": {"agree": 2, "disagree": 0, "too_close_to_tell": 1}, "mean_difference": 0.16, "mean_absolute_difference_as_percent_of_the_mean_size": 12.0, "mean_absolute_difference_in_changes_between_members_as_percent_of_their_mean_size": 76.7}, "PBE0-D3(BJ) against r²SCAN+rVV10": {"on_each_member's_sign": {"agree": 3, "disagree": 0}, "on_each_pair's_order": {"agree": 2, "disagree": 0, "too_close_to_tell": 1}, "mean_difference": -0.1, "mean_absolute_difference_as_percent_of_the_mean_size": 8.5, "mean_absolute_difference_in_changes_between_members_as_percent_of_their_mean_size": 76.7}}}, {"quantity": "a typical top over the free gas, in eV", "methods_and_checks": ["Plane-wave PAW DFT in VASP 6.6.1, at Γ, in periodic amorphous cells with no surface, which a learned potential quenched or annealed and DFT relaxed. The learned potential PET-MAD searched the bonds, and r²SCAN+rVV10 repeated a few. The other methods are single points at its structures. A molecule H–Y splits across a bond M–X, to give M–Y and X–H. It reacts, with no second one to help it, and energies have no zero-point term. A top is a path's highest saddle, and its barrier counts from the lowest minimum found before it, inside the film. A lowest value is among the few bonds that DFT repeated, and a typical one is a mean over about three near the potential's median. Energies over the free gas include the strain of making room in a cell of fixed volume, which a surface would spare, and which can outweigh the bonds' own energies in a dense film or for a large molecule. At a metal, Y usually ends among several cations, of which M is only one and needn't be the nearest, so a film's different bonds can give much the same products. In a silicate X may have no second Si, so that the reaction there cuts no bridge between two Si. These reactions missed our thin check against measurements: the lowest energies of reaction were about 1.1 eV (530%) too low, the measured ones lay between our lowest and typical ones, and one of three orders was wrong. In small molecules all four functionals put such tops about 0.2 eV (15%) under CCSD(T)'s, so their agreement doesn't bound the error. A typical value is also unsure by about 0.2 eV (11 to 27%), from the choice of bonds. In films with a metal, a harder search moved values by up to 0.4 eV (about half their size), and a large molecule's typical ones by far more."], "members": [{"member": "Si–C", "note": "Of the 2 typical bonds studied, the molecule splits at another bond first at 1."}, {"member": "Si–H", "note": "It's over 3 bonds. The potential found a path of this reaction's own at only 13 of 30 random bonds.", "r²SCAN+rVV10": 1.13, "r²SCAN": 1.48, "rev-vdW-DF2": 1.01, "PBE0-D3(BJ)": 1.14}, {"member": "Si–N", "note": "It's over 2 bonds. The potential found a path of this reaction's own at only 4 of 24 random bonds. Of the 3 typical bonds studied, the molecule splits at another bond first at 1. M and X stay bonded at 2 of them.", "r²SCAN+rVV10": 0.78, "r²SCAN": 1.1, "rev-vdW-DF2": 0.76, "PBE0-D3(BJ)": 0.73}], "agreement": {"margin": 0.1, "all methods": {"on_each_member's_sign": {"agree": 2, "disagree": 0}, "on_each_pair's_order": {"agree": 1, "disagree": 0}}, "r²SCAN against r²SCAN+rVV10": {"on_each_member's_sign": {"agree": 2, "disagree": 0}, "on_each_pair's_order": {"agree": 1, "disagree": 0}, "mean_difference": 0.335, "mean_absolute_difference_as_percent_of_the_mean_size": 35.1, "mean_absolute_difference_in_changes_between_members_as_percent_of_their_mean_size": 8.6}, "rev-vdW-DF2 against r²SCAN+rVV10": {"on_each_member's_sign": {"agree": 2, "disagree": 0}, "on_each_pair's_order": {"agree": 1, "disagree": 0}, "mean_difference": -0.07, "mean_absolute_difference_as_percent_of_the_mean_size": 7.3, "mean_absolute_difference_in_changes_between_members_as_percent_of_their_mean_size": 28.6}, "PBE0-D3(BJ) against r²SCAN+rVV10": {"on_each_member's_sign": {"agree": 2, "disagree": 0}, "on_each_pair's_order": {"agree": 1, "disagree": 0}, "mean_difference": -0.02, "mean_absolute_difference_as_percent_of_the_mean_size": 3.1, "mean_absolute_difference_in_changes_between_members_as_percent_of_their_mean_size": 17.1}}}, {"quantity": "a typical barrier, in eV", "methods_and_checks": ["Plane-wave PAW DFT in VASP 6.6.1, at Γ, in periodic amorphous cells with no surface, which a learned potential quenched or annealed and DFT relaxed. The learned potential PET-MAD searched the bonds, and r²SCAN+rVV10 repeated a few. The other methods are single points at its structures. A molecule H–Y splits across a bond M–X, to give M–Y and X–H. It reacts, with no second one to help it, and energies have no zero-point term. A top is a path's highest saddle, and its barrier counts from the lowest minimum found before it, inside the film. A lowest value is among the few bonds that DFT repeated, and a typical one is a mean over about three near the potential's median. Energies over the free gas include the strain of making room in a cell of fixed volume, which a surface would spare, and which can outweigh the bonds' own energies in a dense film or for a large molecule. At a metal, Y usually ends among several cations, of which M is only one and needn't be the nearest, so a film's different bonds can give much the same products. In a silicate X may have no second Si, so that the reaction there cuts no bridge between two Si. These reactions missed our thin check against measurements: the lowest energies of reaction were about 1.1 eV (530%) too low, the measured ones lay between our lowest and typical ones, and one of three orders was wrong. In small molecules all four functionals put such tops about 0.2 eV (15%) under CCSD(T)'s, so their agreement doesn't bound the error. A typical value is also unsure by about 0.2 eV (11 to 27%), from the choice of bonds. In films with a metal, a harder search moved values by up to 0.4 eV (about half their size), and a large molecule's typical ones by far more."], "members": [{"member": "Si–C", "note": "Of the 2 typical bonds studied, the molecule splits at another bond first at 1."}, {"member": "Si–H", "note": "It's over 3 bonds. The potential found a path of this reaction's own at only 13 of 30 random bonds.", "r²SCAN+rVV10": 0.86, "r²SCAN": 0.87, "rev-vdW-DF2": 0.77, "PBE0-D3(BJ)": 0.93}, {"member": "Si–N", "note": "It's over 2 bonds. The potential found a path of this reaction's own at only 4 of 24 random bonds. Of the 3 typical bonds studied, the molecule splits at another bond first at 1. M and X stay bonded at 2 of them.", "r²SCAN+rVV10": 0.58, "r²SCAN": 0.6, "rev-vdW-DF2": 0.51, "PBE0-D3(BJ)": 0.63}], "agreement": {"margin": 0.1, "all methods": {"on_each_member's_sign": {"agree": 2, "disagree": 0}, "on_each_pair's_order": {"agree": 1, "disagree": 0}}, "r²SCAN against r²SCAN+rVV10": {"on_each_member's_sign": {"agree": 2, "disagree": 0}, "on_each_pair's_order": {"agree": 1, "disagree": 0}, "mean_difference": 0.015, "mean_absolute_difference_as_percent_of_the_mean_size": 2.1, "mean_absolute_difference_in_changes_between_members_as_percent_of_their_mean_size": 3.6}, "rev-vdW-DF2 against r²SCAN+rVV10": {"on_each_member's_sign": {"agree": 2, "disagree": 0}, "on_each_pair's_order": {"agree": 1, "disagree": 0}, "mean_difference": -0.08, "mean_absolute_difference_as_percent_of_the_mean_size": 11.1, "mean_absolute_difference_in_changes_between_members_as_percent_of_their_mean_size": 7.1}, "PBE0-D3(BJ) against r²SCAN+rVV10": {"on_each_member's_sign": {"agree": 2, "disagree": 0}, "on_each_pair's_order": {"agree": 1, "disagree": 0}, "mean_difference": 0.06, "mean_absolute_difference_as_percent_of_the_mean_size": 8.3, "mean_absolute_difference_in_changes_between_members_as_percent_of_their_mean_size": 7.1}}}, {"quantity": "a typical energy of reaction, in eV", "methods_and_checks": ["Plane-wave PAW DFT in VASP 6.6.1, at Γ, in periodic amorphous cells with no surface, which a learned potential quenched or annealed and DFT relaxed. The learned potential PET-MAD searched the bonds, and r²SCAN+rVV10 repeated a few. The other methods are single points at its structures. A molecule H–Y splits across a bond M–X, to give M–Y and X–H. It reacts, with no second one to help it, and energies have no zero-point term. A top is a path's highest saddle, and its barrier counts from the lowest minimum found before it, inside the film. A lowest value is among the few bonds that DFT repeated, and a typical one is a mean over about three near the potential's median. Energies over the free gas include the strain of making room in a cell of fixed volume, which a surface would spare, and which can outweigh the bonds' own energies in a dense film or for a large molecule. At a metal, Y usually ends among several cations, of which M is only one and needn't be the nearest, so a film's different bonds can give much the same products. In a silicate X may have no second Si, so that the reaction there cuts no bridge between two Si. These reactions missed our thin check against measurements: the lowest energies of reaction were about 1.1 eV (530%) too low, the measured ones lay between our lowest and typical ones, and one of three orders was wrong. In small molecules all four functionals put such tops about 0.2 eV (15%) under CCSD(T)'s, so their agreement doesn't bound the error. A typical value is also unsure by about 0.2 eV (11 to 27%), from the choice of bonds. In films with a metal, a harder search moved values by up to 0.4 eV (about half their size), and a large molecule's typical ones by far more."], "members": [{"member": "Si–C", "note": "It's over 2 bonds. The potential found a path of this reaction's own at only 2 of 24 random bonds.", "r²SCAN+rVV10": -0.55, "r²SCAN": -0.25, "rev-vdW-DF2": -0.35, "PBE0-D3(BJ)": -0.72}, {"member": "Si–H", "note": "It's over 3 bonds. The potential found a path of this reaction's own at only 13 of 30 random bonds.", "r²SCAN+rVV10": -0.93, "r²SCAN": -0.7, "rev-vdW-DF2": -0.92, "PBE0-D3(BJ)": -0.91}, {"member": "Si–N", "note": "It's over 3 bonds. The potential found a path of this reaction's own at only 4 of 24 random bonds. M and X stay bonded at 3 of them.", "r²SCAN+rVV10": 0.87, "r²SCAN": 1.2, "rev-vdW-DF2": 0.85, "PBE0-D3(BJ)": 0.69}], "agreement": {"margin": 0.1, "all methods": {"on_each_member's_sign": {"agree": 3, "disagree": 0}, "on_each_pair's_order": {"agree": 3, "disagree": 0}}, "r²SCAN against r²SCAN+rVV10": {"on_each_member's_sign": {"agree": 3, "disagree": 0}, "on_each_pair's_order": {"agree": 3, "disagree": 0}, "mean_difference": 0.287, "mean_absolute_difference_as_percent_of_the_mean_size": 36.6, "mean_absolute_difference_in_changes_between_members_as_percent_of_their_mean_size": 5.6}, "rev-vdW-DF2 against r²SCAN+rVV10": {"on_each_member's_sign": {"agree": 3, "disagree": 0}, "on_each_pair's_order": {"agree": 3, "disagree": 0}, "mean_difference": 0.0633, "mean_absolute_difference_as_percent_of_the_mean_size": 9.8, "mean_absolute_difference_in_changes_between_members_as_percent_of_their_mean_size": 12.2}, "PBE0-D3(BJ) against r²SCAN+rVV10": {"on_each_member's_sign": {"agree": 3, "disagree": 0}, "on_each_pair's_order": {"agree": 3, "disagree": 0}, "mean_difference": -0.11, "mean_absolute_difference_as_percent_of_the_mean_size": 15.7, "mean_absolute_difference_in_changes_between_members_as_percent_of_their_mean_size": 11.1}}}]}